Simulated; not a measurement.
{"title": "Ge dissolved in NbSi₂", "series": ["Ge in silicides, between the sites", "Ge in silicides, on a metal's site", "Ge in silicides, on a non-metal's site", "Guests in NbSi₂, between the sites", "Guests in NbSi₂, on the Nb site", "Guests in NbSi₂, on the Si site"], "method": "Plane-wave PAW DFT in our DFT code, in a neutral periodic cell of the ideal crystal, of fixed size, at 0 K, with no zero-point energy or spin–orbit coupling. The learned potential PET-OMat-S 1.0 proposed starting structures, and gives none of the values. r²SCAN relaxed them with quicker settings: a 2×2×2 k-mesh, a smearing of 0.2 eV, coarser grids, larger cores for a host's late metals, and plane waves that fade out around 390 eV. r²SCAN's energies are single points at those structures, on a 5×5×5 mesh (interpolated from a coarser one) with that cutoff at 390 eV and a search for lower electronic and magnetic states, and are extrapolated from a smearing of 0.1 eV to none. PBEsol, RPBE and optB86b-vdW gave single points on the coarse mesh, with spin only where r²SCAN has moments and with those structures stretched to each one's own lattice, and take r²SCAN's correction for the mesh.", "definitions": "A solution energy is that of putting one guest atom in the crystal, and is positive where that costs energy. The guest comes from diamond-cubic Ge. A removed host atom goes to a reservoir at either of two limits. Each is where the host meets that pure element (body-centred cubic Nb; diamond-cubic Si) or, if that comes first, where the other element's vacancies cost nothing. Each method has its own limits, which are named as in r²SCAN. These are outer bounds, which ignore antisites, the host's other compounds and any that the guest would form. A relaxation volume is by how much the defect would swell the crystal at a fixed shape (which the bulk modulus also assumes), from the cell's pressure. The strain energy is roughly what that swelling would take off the solution energy, and hasn't been taken off. A route's highest saddle includes the making of any vacancy, and so is its activation energy in equilibrium, along its easiest direction. Routes and sites that aren't listed aren't compared, and may be lower.", "known_errors": "These solution energies haven't been checked against measurements. Interstitials' barriers in compounds haven't been checked against measurements. In compounds, activation energies were on average 51% off the measured ones, and 9 of 10 were too high. That misses our mark for the values. In tests, a final mesh 1.6 times as dense moved 9 solution energies by 0.03 eV on average (0.9% of their size, and 0.06 eV at most). Cells of twice the size moved 15 solution energies by 0.05 eV on average (1.4% of their size, and 0.19 eV at most). VASP in our DFT code's place moved 9 solution energies by 0.01 eV on average (0.3% of their size, and 0.03 eV at most).", "host": {"name": "NbSi₂", "structure": "CrSi₂ type", "space_group": "P6_222 (180)", "r²SCAN lattice constants, Å": [4.795, 4.795, 6.582], "r²SCAN bulk modulus, GPa": 185, "supercell": "162 sites, at least 13.16 Å from their images", "formation energy, eV per atom": {"r²SCAN": -0.54, "PBEsol": -0.66, "RPBE": -0.53, "optB86b-vdW": -0.53}, "r²SCAN mean Bader charges, e": {"Nb": 0.9, "Si": -0.45}, "r²SCAN chemical potentials, in eV from the pure elements'": {"Nb-rich": {"Nb": 0.0, "Si": -0.8}, "Si-rich": {"Nb": -1.61, "Si": 0.0}}}, "sites": {"on the Nb site": {"solution energy, eV": {"against pure Nb": {"r²SCAN": 5.32, "PBEsol": 4.69, "RPBE": 4.74, "optB86b-vdW": 4.68}, "Nb-rich": {"r²SCAN": 5.32, "PBEsol": 4.69, "RPBE": 4.74, "optB86b-vdW": 4.68}, "Si-rich": {"r²SCAN": 3.71, "PBEsol": 2.72, "RPBE": 3.16, "optB86b-vdW": 3.08}}, "agreement": "r²SCAN, PBEsol, RPBE and optB86b-vdW put its value against pure Nb from 4.68 to 5.32 eV, a spread of 12% of r²SCAN's value.", "in r²SCAN": {"guest's nearest atoms' distances, Å": {"Si": [2.49, 2.57, 2.57, 2.64, 2.64, 2.81, 2.81, 3.1, 3.1], "Nb": [2.87, 2.87]}, "guest's Bader charge, e": -0.2, "guest's Bader volume, Å³": 15.9, "guest's moment, μB": 0.0, "relaxation volume, Å³": 4.3, "those distances in the perfect crystal, Å": {"Si": [2.61, 2.61, 2.61, 2.61, 2.74, 2.74, 2.74, 2.74, 2.84, 2.84], "Nb": [3.25, 3.25, 3.25, 3.25]}, "guest's distance from the site, Å": 0.63, "largest move of a host atom, Å": 0.28, "strain energy of the fixed cell, eV": 0.0, "atoms around the guest (x y z from it, Å)": "Si 0.00 2.49 0.00; Si -1.23 -0.02 -2.25; Si 1.23 -0.02 2.25; Si 2.51 0.81 -0.05; Si -2.51 0.81 0.05; Si 1.13 -1.33 -2.20; Si -1.13 -1.33 2.20; Nb 1.16 1.46 -2.18; Nb -1.16 1.46 2.18; Si 2.37 -2.00 0.03; Si -2.37 -2.00 -0.03; Si 0.00 -3.48 0.00"}}, "on the Si site": {"solution energy, eV": {"against pure Si": {"r²SCAN": 0.42, "PBEsol": 0.42, "RPBE": 0.44, "optB86b-vdW": 0.35}, "Nb-rich": {"r²SCAN": -0.39, "PBEsol": -0.57, "RPBE": -0.35, "optB86b-vdW": -0.45}, "Si-rich": {"r²SCAN": 0.42, "PBEsol": 0.42, "RPBE": 0.44, "optB86b-vdW": 0.35}}, "agreement": "r²SCAN, PBEsol, RPBE and optB86b-vdW put its value against pure Si from 0.35 to 0.44 eV, a spread of 21% of r²SCAN's value.", "in r²SCAN": {"guest's nearest atoms' distances, Å": {"Si": [2.6, 2.6, 2.68, 2.85, 2.85, 3.17, 3.18, 3.33, 3.33], "Nb": [2.63, 2.63, 2.76, 2.76, 2.83]}, "guest's Bader charge, e": -0.5, "guest's Bader volume, Å³": 15.8, "guest's moment, μB": 0.0, "relaxation volume, Å³": 2.3, "those distances in the perfect crystal, Å": {"Si": [2.56, 2.56, 2.63, 2.84, 2.84, 3.16, 3.16], "Nb": [2.61, 2.61, 2.74, 2.74, 2.84]}, "guest's distance from the site, Å": 0.02, "largest move of a host atom, Å": 0.04, "strain energy of the fixed cell, eV": 0.0, "atoms around the guest (x y z from it, Å)": "Si -1.18 0.66 2.22; Si -0.02 -1.35 -2.22; Nb 0.04 1.42 -2.21; Nb 1.25 -0.67 2.21; Si -2.32 -1.34 0.00; Nb 0.04 -2.76 0.00; Nb -2.37 1.41 0.00; Nb 2.45 1.42 0.00; Si 2.52 -1.33 0.01; Si 0.11 2.85 -0.01; Si -1.16 -1.98 2.19; Si -2.30 -0.01 -2.19; Si 2.50 -0.01 -2.19; Si 1.24 2.17 2.19"}}, "added, as an interstitial": {"solution energy, eV": {"r²SCAN": 3.65, "PBEsol": 3.61, "RPBE": 3.64, "optB86b-vdW": 3.54}, "agreement": "r²SCAN, PBEsol, RPBE and optB86b-vdW put it from 3.54 to 3.65 eV, a spread of 3% of r²SCAN's value.", "in r²SCAN": {"form": "The guest is on a site of Si, 0.07 Å from its centre. An atom of Si (3.6 Å from the guest) lies off the sites, 2.23 Å from an atom of Si.", "guest's nearest atoms' distances, Å": {"Si": [2.48, 2.56, 2.71, 2.82, 2.93, 3.18], "Nb": [2.61, 2.64, 2.73, 2.83, 2.84]}, "guest's moment, μB": 0.0, "relaxation volume, Å³": 19.8, "atoms around the guest (x y z from it, Å)": "Si -0.47 1.39 -2.00; Si 1.16 -0.62 2.20; Nb -1.28 0.72 2.16; Nb -0.09 -1.38 -2.25; Si 2.28 1.45 0.03; Nb 2.34 -1.40 0.00; Si -0.14 -2.82 -0.06; Nb -0.06 2.83 -0.01; Nb -2.48 -1.37 -0.05; Si -2.59 1.37 -0.01; Si 1.12 2.03 2.17; Si -1.27 -2.13 2.15; Si 2.78 0.11 -1.94; Si -2.60 0.03 -2.26", "strain energy of the fixed cell, eV": 0.1}}}, "compared": {"Nb-rich": {"lowest of these sites": {"r²SCAN": "Si site", "PBEsol": "Si site", "RPBE": "Si site", "optB86b-vdW": "Si site"}, "each route's highest saddle over the guest on its lowest site, eV": {"as an interstitial": {"r²SCAN": 4.93, "PBEsol": 4.97, "RPBE": 4.8, "optB86b-vdW": 4.82}, "by Si vacancies": {"r²SCAN": 2.28, "PBEsol": 2.45, "RPBE": 2.14, "optB86b-vdW": 2.28}}, "lowest of these routes": {"r²SCAN": "by Si vacancies", "PBEsol": "by Si vacancies", "RPBE": "by Si vacancies", "optB86b-vdW": "by Si vacancies"}}, "Si-rich": {"lowest of these sites": {"r²SCAN": "Si site", "PBEsol": "Si site", "RPBE": "Si site", "optB86b-vdW": "Si site"}, "each route's highest saddle over the guest on its lowest site, eV": {"as an interstitial": {"r²SCAN": 4.13, "PBEsol": 3.99, "RPBE": 4.01, "optB86b-vdW": 4.02}, "by Si vacancies": {"r²SCAN": 3.08, "PBEsol": 3.44, "RPBE": 2.93, "optB86b-vdW": 3.08}}, "lowest of these routes": {"r²SCAN": "by Si vacancies", "PBEsol": "by Si vacancies", "RPBE": "by Si vacancies", "optB86b-vdW": "by Si vacancies"}}}, "run_times": ["r²SCAN relaxation of the perfect supercell, in our DFT code (162 atoms): 75 s on 16 vCPUs (AMD EPYC).", "r²SCAN single points at the full cutoff, on the fine mesh with a search for lower electronic states, and on the coarse mesh, in our DFT code, 10 runs (162 to 163 atoms): 32 to 38 s each on one H100.", "single points in PBEsol, RPBE, optB86b-vdW, in our DFT code, 4 runs (162 to 163 atoms): 11 to 50 s each on one H100.", "relaxations of a reference crystal or molecule in each functional, in our DFT code, 8 runs (1 to 9 atoms): 5 to 38 s each on 8 vCPUs (AMD EPYC).", "a search for single sites' forms with the learned potential PET-OMat-S 1.0, which only proposes structures, 2 runs (162 atoms): 86 to 134 s each on 4 vCPUs (AMD EPYC).", "r²SCAN relaxations of one site, in our DFT code, 2 runs (162 atoms): 144 to 181 s each on 8 vCPUs (Intel Xeon 6975P-C).", "a search for forms and paths with the learned potential PET-OMat-S 1.0, which only proposes structures (163 atoms): 1,672 s on 8 vCPUs (AMD EPYC).", "a stretch of the search for the lowest path, which is many r²SCAN relaxations and elastic bands, in our DFT code (163 atoms): 462 s on one H100."]}